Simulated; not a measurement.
{"formula": "CsYCdSe3", "space_group": "Cmcm", "property": "self-trapping of a carrier as a small polaron", "of": {"carrier": "electron"}, "method": {"name": "r²SCAN+rVV10 supercell at one k-point, searched from several distortions in PBEsol, with the carrier's self-interaction avoided by taking its energy from an orbital of the distorted, neutral cell and its forces from a run with a twentieth of it", "program": "VASP 6.6.1, with our DFT code for the permittivities", "known_error": "In 34 cases in oxides and halides, of which only three were free holes, it agreed with measurement on whether a carrier traps itself."}, "notes": ["A starting distortion around a single atom was calculated for Y, and for no other element.", "Only a few of the crystal's bonds and sites were distorted, so a trap elsewhere isn't ruled out.", "The remaining notes are on the crystal's structure and ground state.", "The gap in r²SCAN+rVV10 is typically 20 to 30% too narrow, by our tests."], "structure": {"cell": {"a": 4.247, "b": 15.82, "c": 11.094}, "sites": [["Cs", "4c", 0, 0.2571, 0.25], ["Y", "4a", 0, 0, 0], ["Cd", "4c", 0, 0.5431, 0.25], ["Se", "4c", 0, 0.9407, 0.25], ["Se", "8f", 0, 0.379, 0.5444]], "relaxed_in": "r²SCAN+rVV10", "starting_structure": "a measured one from the Crystallography Open Database"}, "values": {"trapping_energy_eV": 0.0}, "ground_state": {"method": "r²SCAN+rVV10", "program": "our DFT code", "energy_above_hull_meV_per_atom": 0, "magnetic_order": "none"}, "notes_on_the_results": {"notes": ["The supercell has 48 atoms, and its images lie 10.2 Å apart. In that cell, at one mean-value k-point, away from Γ, VASP relaxed two starting distortions with PBEsol, in which none bound the electron, and then the likeliest of them with r²SCAN+rVV10. In r²SCAN+rVV10, at that k-point, the undistorted cell's lowest empty orbital is 82% on Y and 13% on Se, counting only what lies within spheres about the atoms, which would miss much of it if it is s-like.", "No self-trapped electron was found. From the likeliest starting structure it spread too far to count as localised in both functionals, even when the forces that it exerts on the atoms were artificially increased. So the trapping energy is given as 0. A large polaron, wider than the cell, isn't ruled out."]}, "run_times": {"this_property": ["Our DFT code, r²SCAN single point, 2 runs (12 atoms): 15 s (24 k-points) and 19 s (120 k-points) on 4 vCPUs (AMD EPYC).", "Our DFT code, r²SCAN single point with band energies (12 atoms, 24 k-points, bands at 49 k-points): 9 s on 16 vCPUs (Intel Xeon).", "Our DFT code, r²SCAN single point with band energies (12 atoms, 24 k-points, bands at 8 k-points): 12 s on 4 vCPUs (AMD EPYC).", "Our DFT code, r²SCAN DFPT Γ-point phonons, permittivity and Born charges with their ground state (12 atoms, 40 k-points, further k-points of its own for the field's response): 59 s on 16 vCPUs (AMD EPYC).", "pydefect, finite-size charge corrections, 3 runs: 2 s each on 4 vCPUs (AMD EPYC), summing to 6 s."]}}